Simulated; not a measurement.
{"property": "core-level binding energies and their shifts (XPS)", "surface": "AlN(0001), with three F for every four top Al atoms", "species": "MoO2Cl2 (dichlorodioxomolybdenum), adsorbed whole. 2 of its O are each bonded to 1 Al of the surface; its Mo is bonded to 1 F of the surface. Within the slab 6 Al–F bonds opened and 2 Al–F bonds formed.", "structure_from": "r²SCAN+rVV10 in our DFT code relaxed it, after a search with a learned potential. It's the lowest structure found in which the adsorbate stays whole, and its reactions, which may lead lower, weren't searched for. In that functional it lies at -3.13 eV from the clean slab and the free adsorbate.", "series": ["Core levels after adsorption of MoO2Cl2 on F-ended (0001) faces of semiconductors, changing the compound", "Core levels after adsorption of MoO2Cl2 on AlN(0001), changing how the surface is ended"], "slab": "The slab was cut from the bulk crystal, with 4 bilayers, and H on three in four of the back's N atoms, which fills its bands. The lowest 2 bilayers and those H are held. The top's arrangement is the lowest in DFT of several that annealing with the learned potential PET-MAD-S proposed. Here its cell has 48 N, 48 Al, 9 H, 9 F, Mo, 2 O and 2 Cl in all, on 1.00 nm², which makes 1.00 of the added species per nm². The slab is undoped, so the field of the crystal's spontaneous polarisation isn't screened by carriers. Its lowest empty level lies at its back, which narrows its gap and can take an adsorbate's electron. In the pattern that was calculated for this cell, two F in three lean into uneven bridges.", "definition": "A binding energy is the energy that takes one electron out of that atom's core shell, with the other electrons relaxed and the nuclei held, as in the main line of an X-ray photoelectron spectrum (XPS). It counts from the clean face's vacuum level, with the substrate's own lines held where they are on the clean face, as spectra are aligned in practice. A measured spectrum counts from the sample's Fermi level, and so lies several eV lower, so it's the distances between the lines here, the substrate's included, that compare with one. A shift is this line less the other, so that a positive one is a higher binding energy. Its initial-state part is the change in the depth of the shell's Kohn–Sham level without a hole, and its final-state part is the rest, which is negative where the hole is better screened. Satellites, multiplets and vibrations are left out.", "method": "Plane-wave PAW DFT in VASP 6.6.1, in r²SCAN, HSE06 and PBEsol, all on that one structure, with a cutoff of 450 eV, real-space projectors, Gaussian smearing of 0.05 eV, the Γ point, and the Coulomb kernel cut off across the vacuum. The PAW files are N_GW, Al_GW, H, F, Mo_sv, O and Cl_GW. Each energy is the difference of two self-consistent total energies, with and without the hole (ΔSCF). The hole is spherical and has no spin, and the rest of the core is frozen. The runs have no spin. The electron leaves the slab. Our own classical correction turns the thin slab, with a hole in every cell, into a thick solid with one hole. It treats the hole as a charge in a layered dielectric (after Komsa and Pasquarello, Phys. Rev. Lett. 110, 095505, 2013), whose permittivity is the slab's own answer to a field in r²SCAN. With a hole the bands' fillings are held, with few or no empty bands, so VASP's warnings of too few bands and of their order are expected. The energy is minimised until a step gains under 3 meV, or for at most 16 steps (twice, if those still gain over 30), in PBEsol from the ground state's orbitals, and then in each other functional from the last one's. That aims at the state which grows out of the ground state, though where the hole pulls an empty level down, electrons can drift into it. Charges are Bader's, from critic2, and count the hole's own. They're only a rough guide to a shift, since a hole makes its atom's basin swell, and the border between two atoms of one element moves easily. So a species' gain of Bader electrons overstates what the hole draws from the slab, most of all where its atom is bonded to the surface. A bond here is a distance within about 0.4 Å of the sum of two covalent radii.", "scale": "", "known_errors": "Our lab check was on OH, water and small molecules on oxides, half of them on TiO₂. r²SCAN missed 14 measured shifts between two lines of one element in one sample by 0.30 eV on average, or 11% of their mean size (HSE06 by 0.31 eV and PBEsol by 0.29 eV), and by 1.1 at most, and had the right sign in 14 of the 14 of 0.2 eV or more. It missed 4 distances between lines of unlike elements by 0.34 eV on average, or 0.16% (HSE06 by 0.26 eV and PBEsol by 0.53 eV), and by 0.5 at most. That met our own marks. It had no case like this one, with such a species on this sort of substrate, so these values' errors may be larger. A transition metal's own line in a compound is less sure: r²SCAN missed 6 measured shifts of Ti, Cr, Fe and Co between gases by 0.45 eV on average, or 18% (HSE06 by 0.30 eV). The scale of Mo and Al is set in a metallic crystal, and carries over to other materials less well. On such scales r²SCAN's binding energies of gases were off from measurements by -0.1 to +0.1 eV for Sn, -1.2 to -0.3 eV for Ti, -1.1 to -0.3 eV for Cr, +0.3 to +0.4 eV for Fe and +0.2 to +0.9 eV for Co (at most 0.3%), and no other element was tested. A distance between such a line and another element's has that error too, and shifts between like compounds should be surer. On the molecules by which we chose the PAW files, r²SCAN's shifts differed on average from those of all-electron PySCF, whose whole core relaxes, by 0.17 eV for Mo (3%; 4 molecules; 0.04 eV in the final-state part alone), 0.03 eV for O (2%; 8 molecules; 0.05 eV in the final-state part alone), 0.09 eV for Cl (3%; 7 molecules; 0.03 eV in the final-state part alone), 0.15 eV for Al (6%; 6 molecules; 0.09 eV in the final-state part alone), 0.03 eV for F (3%; 8 molecules; 0.01 eV in the final-state part alone) and 0.04 eV for N (1%; 8 molecules; 0.02 eV in the final-state part alone). In tests on a few insulators and semiconductors, a line moved by 0.03 eV on average and 0.16 at most with the holes twice as far apart, at the same coverage (21 holes, in PBEsol); by 0.03 eV on average and 0.10 at most with a thicker slab (9 holes, in PBEsol); by 0.01 eV on average and 0.08 at most with a finer k-mesh (15 holes, in PBEsol); by 0.03 eV on average and 0.13 at most with a cutoff of 600 eV and exact projectors (9 holes, in r²SCAN). Between our thin slabs of one compound, the distance of the substrate's own lines from each other varies by up to about 0.4 eV (0.7 in SrTiO₃). No shift of a surface species from a free molecule was checked against measurements, and such a one also has the error of the face's vacuum level. The lines are for this coverage, and include the field of the species in the other cells. In three PBEsol tests outside metals, a quarter of the coverage moved a line by 0.14 to 0.37 eV, or 14 to 27% of the species' change to the vacuum level. A line also depends on its structure: bonds 0.02 Å shorter moved one molecule's Hf 4f by 0.22 eV.", "not_calculated": "The lines of 1 further sort of atom in or beside the species.", "substrate": {"about": "Its own lines are of a hole on one atom near the clean slab's middle, which is only 5 Å under its outermost atoms, moved by their initial-state shifts to the mean of that element's atoms there.", "doubt": "This polar slab has a field of its own, which tilted the inner levels by about 0.38 eV a bilayer in a PBEsol test of one ending. That lowers the top's lines against the substrate's own by roughly 0.55 eV, which isn't taken out, and can be most of a shift.", "binding_energy_eV": {"Al 2p3/2": {"r²SCAN": 80.04, "HSE06": 80.06, "PBEsol": 79.88}, "N 1s": {"r²SCAN": 403.33, "HSE06": 403.48, "PBEsol": 403.47}}, "standard_deviation_of_those_atoms'_levels_in_r²SCAN_eV": {"Al": 0.25, "N": 0.09}, "electronic_permittivity_in_the_slab's_middle_in_r²SCAN": 4.3, "change_of_the_vacuum_level_from_the_clean_face's_in_r²SCAN_eV": -0.01}, "lines": [{"line": "Mo 3d5/2", "atom": "Mo1", "which_is": "Mo in MoO2Cl2, bonded to 2 O and 2 Cl, and to F of the surface", "atoms_like_it_with_itself": 1, "bond_lengths_ang": {"O": [1.73, 1.74], "Cl": [2.19, 2.22], "surface F": [2.27]}, "height_over_the_clean_face's_outermost_heavy_atom_ang": 1.1, "rerun": "So r²SCAN and HSE06 were run again from r²SCAN's own ground state, which stops sooner, with less of that transfer, and those are the values here. Where a transfer is real, the first value may be the better one. PBEsol's correction for the images takes the new dipole too. At first r²SCAN gave 239.58 eV.", "doubt": "Its energy was slow to settle, probably as electrons drifted into a level that the hole pulls down. So every functional's value may include some or all of that transfer, and a measured line may be split, or lie higher. The functionals differ by over 1 eV, which is far more than usual.", "binding_energy_eV": {"r²SCAN": 239.87, "HSE06": 240.73, "PBEsol": 239.27}, "shifts": [{"from": "free MoO2Cl2's Mo bonded to 2 O and 2 Cl", "eV": {"r²SCAN": 0.25, "HSE06": 0.46, "PBEsol": 0.13}, "initial-state_part_in_r²SCAN_eV": 2.22, "final-state_part_in_r²SCAN_eV": -1.97}], "in_r²SCAN": {"bader_charge_without_and_with_the_hole_e": [2.55, 2.2], "species'_gain_of_bader_electrons_with_the_hole": 0.42, "correction_for_the_hole's_images_already_included_eV": 3.46}}, {"line": "O 1s", "atom": "O2", "which_is": "O in MoO2Cl2, bonded to Mo, and to Al of the surface", "atoms_like_it_with_itself": 2, "bond_lengths_ang": {"Mo": [1.74], "surface Al": [1.87]}, "height_over_the_clean_face's_outermost_heavy_atom_ang": 0.1, "binding_energy_eV": {"r²SCAN": 538.64, "HSE06": 538.73, "PBEsol": 538.65}, "shifts": [{"from": "free MoO2Cl2's O bonded to Mo", "eV": {"r²SCAN": 0.25, "HSE06": 0.29, "PBEsol": 0.19}, "initial-state_part_in_r²SCAN_eV": 1.57, "final-state_part_in_r²SCAN_eV": -1.32}], "in_r²SCAN": {"bader_charge_without_and_with_the_hole_e": [-1.0, -0.67], "species'_gain_of_bader_electrons_with_the_hole": 0.2, "correction_for_the_hole's_images_already_included_eV": 3.5}}, {"line": "Cl 2p3/2", "atom": "Cl3", "which_is": "Cl in MoO2Cl2, bonded to Mo", "atoms_like_it_with_itself": 2, "bond_lengths_ang": {"Mo": [2.22]}, "height_over_the_clean_face's_outermost_heavy_atom_ang": 2.6, "doubt": "Its energy was slow to settle, probably as electrons drifted into a level that the hole pulls down. So every functional's value may include some or all of that transfer, and a measured line may be split, or lie higher. ", "binding_energy_eV": {"r²SCAN": 205.87, "HSE06": 206.01, "PBEsol": 205.87}, "shifts": [{"from": "free MoO2Cl2's Cl bonded to Mo", "eV": {"r²SCAN": -0.67, "HSE06": -0.58, "PBEsol": -0.7}, "initial-state_part_in_r²SCAN_eV": 0.85, "final-state_part_in_r²SCAN_eV": -1.52}], "in_r²SCAN": {"bader_charge_without_and_with_the_hole_e": [-0.3, 0.2], "species'_gain_of_bader_electrons_with_the_hole": 0.22, "range_of_the_like_atoms'_initial-state_shifts_from_this_one_eV": [0.0, 0.29], "correction_for_the_hole's_images_already_included_eV": 3.64}}, {"line": "Al 2p3/2", "atom": "Al4", "which_is": "surface Al bonded to 3 N, and to O of the species", "atoms_like_it_with_itself": 2, "bond_lengths_ang": {"N": [1.85, 1.86, 1.89], "species O": [1.88]}, "height_over_the_clean_face's_outermost_heavy_atom_ang": -1.8, "binding_energy_eV": {"r²SCAN": 80.22, "HSE06": 80.25, "PBEsol": 80.04}, "shifts": [{"from": "the substrate's own line", "eV": {"r²SCAN": 0.18, "HSE06": 0.19, "PBEsol": 0.16}, "initial-state_part_in_r²SCAN_eV": 0.06, "final-state_part_in_r²SCAN_eV": 0.12}], "in_r²SCAN": {"bader_charge_without_and_with_the_hole_e": [2.42, 2.74], "range_of_the_like_atoms'_initial-state_shifts_from_this_one_eV": [0.0, 0.14], "correction_for_the_hole's_images_already_included_eV": 3.19}}, {"line": "F 1s", "atom": "F5", "which_is": "surface F bonded to Al, and to Mo of the species", "atoms_like_it_with_itself": 1, "bond_lengths_ang": {"Al": [1.73], "species Mo": [2.27]}, "height_over_the_clean_face's_outermost_heavy_atom_ang": -0.1, "binding_energy_eV": {"r²SCAN": 691.78, "HSE06": 691.76, "PBEsol": 691.72}, "in_r²SCAN": {"bader_charge_without_and_with_the_hole_e": [-0.83, -0.05], "correction_for_the_hole's_images_already_included_eV": 3.38}}, {"line": "Al 2p3/2", "atom": "Al6", "which_is": "surface Al bonded to 3 N", "atoms_like_it_with_itself": 1, "bond_lengths_ang": {"N": [1.82, 1.82, 1.83]}, "height_over_the_clean_face's_outermost_heavy_atom_ang": -2.0, "binding_energy_eV": {"r²SCAN": 80.74, "HSE06": 80.83, "PBEsol": 80.57}, "shifts": [{"from": "the substrate's own line", "eV": {"r²SCAN": 0.7, "HSE06": 0.77, "PBEsol": 0.69}, "initial-state_part_in_r²SCAN_eV": 0.52, "final-state_part_in_r²SCAN_eV": 0.18}], "in_r²SCAN": {"bader_charge_without_and_with_the_hole_e": [2.37, 2.58], "correction_for_the_hole's_images_already_included_eV": 3.1}}, {"line": "Al 2p3/2", "atom": "Al7", "which_is": "surface Al bonded to F and 3 N", "atoms_like_it_with_itself": 2, "bond_lengths_ang": {"F": [1.65], "N": [1.9, 1.91, 1.91]}, "height_over_the_clean_face's_outermost_heavy_atom_ang": -1.7, "binding_energy_eV": {"r²SCAN": 79.51, "HSE06": 79.53, "PBEsol": 79.35}, "shifts": [{"from": "the substrate's own line", "eV": {"r²SCAN": -0.53, "HSE06": -0.52, "PBEsol": -0.53}, "initial-state_part_in_r²SCAN_eV": -0.94, "final-state_part_in_r²SCAN_eV": 0.41}], "in_r²SCAN": {"bader_charge_without_and_with_the_hole_e": [2.43, 2.78], "range_of_the_like_atoms'_initial-state_shifts_from_this_one_eV": [0.0, 0.1], "correction_for_the_hole's_images_already_included_eV": 3.16}}], "agreement_of_the_functionals": {"shifts_whose_sign_they_agree_on": 6, "shifts_whose_sign_they_disagree_on": 0, "their_mean_span": "0.11 eV, or 26% of the shifts' mean size"}, "clean_face's_top_atoms'_binding_energies_in_r²SCAN_eV": ["F bonded to Al, 0.0 Å deep: 690.78", "Al bonded to 3 N and 2 F, 1.7 Å deep: 81.33", "F bonded to 2 Al, 0.5 Å deep: 692.13", "Al bonded to F and 3 N, 1.7 Å deep: 80.08", "Al bonded to F and 3 N, 1.8 Å deep: 80.69"], "structure": {"about": "In Å, with z along the outward normal. The atoms with lines are numbered, and the rest of the species and the slab's nearest atoms follow.", "cell_ang": [[10.752, 0.0, 0.0], [-5.376, 9.311, 0.0], [0.0, 0.0, 24.0]], "atoms": ["Mo1 0.00 0.00 0.00", "O2 0.26 1.40 -1.00", "Cl3 -1.61 0.00 1.53", "Al4 0.41 -1.55 -2.88", "F5 -1.95 0.01 -1.16", "Al6 0.42 4.70 -3.09", "Al7 0.40 -4.64 -2.76", "O 0.26 -1.39 -1.01", "Cl 1.65 -0.01 1.43", "F 0.40 -4.53 -1.11", "Al -2.28 0.03 -2.85", "N -0.50 6.24 -3.42", "N 2.21 4.70 -3.43", "N -0.47 3.13 -3.40", "N -0.49 -3.08 -3.42", "N 2.19 -1.54 -3.42", "Al 0.43 1.58 -2.86", "N -0.47 0.03 -3.44", "N -0.51 -6.18 -3.38", "N 2.20 -4.65 -3.40", "N 0.41 4.68 -5.89", "F 2.79 0.04 -1.16", "Al -0.50 6.26 -5.31", "Al 2.23 4.69 -5.32", "F -2.07 3.07 -1.11", "Al -0.50 3.11 -5.31", "F 2.66 3.14 -1.15", "N -3.18 -1.51 -3.42", "Al -0.49 -3.09 -5.29", "N -3.17 1.58 -3.40", "Al 2.20 -1.53 -5.30", "F -2.27 -3.02 -1.12", "N 0.41 -1.53 -5.92"]}, "run_times": ["the ground state of a slab in VASP, in PBEsol and then r²SCAN and then HSE06, with its answer to a field (119 atoms): 847 s on 16 vCPUs (AMD EPYC).", "a core hole of a slab in VASP, in PBEsol and then r²SCAN and then HSE06, 7 runs (119 atoms): 589 to 876 s each on 16 vCPUs (AMD EPYC, Intel Xeon).", "a core hole of a slab in VASP, in r²SCAN and then HSE06 (119 atoms): 937 s on 16 vCPUs (Intel Xeon)."]}